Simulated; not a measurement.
{"formula": "BaBeAsH", "space_group": "P4/nmm", "property": "band gap under pressure", "method": {"name": "r²SCAN, from cells of slightly less and more volume with the shape and atoms relaxed, at 0 K", "program": "dft", "known_error": "In our tests of r²SCAN on nine mostly stiff crystals without moments, the gap's dE/d ln V was on average 1.0 eV from the measured one and its dE/dP 7 meV per GPa, though a soft crystal's error per GPa can be many times that."}, "notes": ["The remaining notes are on the crystal's structure and ground state.", "The gap in r²SCAN is typically 20 to 30% too narrow, by our tests."], "caution": "Some of these results are doubtful; see the notes after them.", "values": {"gap_slope_with_pressure_meV_per_GPa": -3.3, "gap_slope_with_log_volume_eV": 0.17, "least_direct_gap_slope_with_log_volume_eV": 0.07, "hydrostatic_bulk_modulus_GPa": 52.5}, "structure": {"origin_choice": 2, "cell": {"a": 4.024, "c": 9.548}, "sites": [["Ba", "2c", 0.25, 0.25, 0.3267], ["Be", "2a", 0.75, 0.25, 0], ["As", "2c", 0.25, 0.25, 0.867], ["H", "2b", 0.75, 0.25, 0.5]], "relaxed_in": "r²SCAN", "starting_structure": "a calculated one, made by putting other elements into a structure from the Materials Project or the Crystallography Open Database and relaxing it with the learned potential PET-OMat"}, "ground_state": {"method": "r²SCAN", "program": "dft", "energy_above_hull_meV_per_atom": 102, "band_gap_eV": 1.24, "magnetic_order": "none"}, "notes_on_the_results": {"notes": ["With 2% less and more volume (steps of 0.02 in ln V), and the shape and atoms relaxed, the pressure changes by +1.09 and −1.01 GPa, which is a bulk modulus of 52.5 GPa. Each 1% of volume changes a by 0.31% and c by 0.38%.", "The r²SCAN gap changes by −5 meV when squeezed and by +2 meV when stretched, so dE/d ln V is 0.17 eV and dE/dP is −3.3 meV per GPa. The two sides differ, so that slope is rough.", "The least direct gap changes by −2 meV when squeezed and by 0 meV when stretched, so its dE/d ln V is 0.07 eV and its dE/dP is −1.4 meV per GPa. The two sides differ, so that slope is rough.", "A slope of under 1 eV in the volume is within the method's error, so even its sign is unsure.", "The remaining notes are on the crystal's structure and ground state.", "The crystal lies 102 meV per atom above another structure of this formula, one from our own calculations in space group P3m1."]}, "run_times": {"this_property": ["r²SCAN relaxation in a fixed cell, 5 runs (8 atoms, 256 k-points): from 12 s (2 steps) to 23 s (3 steps) on 4 vCPUs (Intel Xeon), summing to 88 s.", "r²SCAN single point with band energies, 3 runs (8 atoms, 64 k-points): from 10 s to 14 s (both of those: bands at 54 k-points) on 4 vCPUs (Intel Xeon), summing to 36 s.", "Together these used 8.3 vCPU-minutes."]}}